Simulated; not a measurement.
{"formula": "SrCuAuP", "space_group": "P4/nmm", "property": "Mössbauer parameters", "of": {"nucleus": "197Au"}, "method": {"name": "r²SCAN", "program": "dft", "known_error": "Those of linear gold(I) were 11 to 38% too small, and those of square-planar gold(III) up to 1.9 mm/s off, most of all where the measured one is near zero."}, "notes": ["Spin–orbit coupling is left out, which can move the gradients at and beside Au. In our tests it moved some heavy elements' by next to nothing, and Bi's in Bi₂Se₃ by over half.", "The line was fitted to shifts from −1.47 to +2.45 mm/s, so one outside that range may be further off."], "values": {"sites": {"Au": {"isomer_shift_mm_per_s": null, "quadrupole_splitting_mm_per_s": 4.22, "Vzz_1e21_V_per_m2": 39.8, "asymmetry": 0, "Vzz_axis": "along c"}}}, "structure": {"origin_choice": 2, "cell": {"a": 3.903, "c": 10.8}, "sites": [["Sr", "2c", 0.25, 0.25, 0.2507], ["Cu", "2a", 0.75, 0.25, 0], ["Au", "2b", 0.75, 0.25, 0.5], ["P", "2c", 0.25, 0.25, 0.8755]], "relaxed_in": "r²SCAN", "starting_structure": "a calculated one from the Alexandria database"}, "ground_state": {"method": "r²SCAN", "program": "dft", "energy_above_hull_meV_per_atom": 96, "magnetic_order": "none"}, "notes_on_the_results": {"notes": ["The parameters are for atoms at rest. Velocities are for the γ ray of 77.3 keV. The splitting has the sign of eQVzz, for the ground level's tabulated quadrupole moment Q of +547 mb (Stone, IAEA, INDC(NDS)-0833, 2021).", "At Au the isomer shift comes out as +4.00 mm/s.", "By Löwdin's projections in the DFT code, Au's d orbitals hold 9.71 electrons, and dxy + dx²−y² − (dxz + dyz)/2 − dz² is −0.02, with z along the axis of Vzz. These counts move charge from anions to cations, so they compare only between sites with like neighbours, and to about 0.03 electron. A positive imbalance makes Vzz more positive, but uneven p orbitals, which aren't counted, often outweigh it.", "The isomer shift is against a source in Pt, from the density at the nucleus by a straight line that is fitted to the measured shifts of 12 sites. It misses those by nearly a fifth of their range, so the shift isn't given as a value."]}, "run_times": {"this_property": ["r²SCAN single point with electric field gradients (8 atoms, 2,420 k-points): 89 s on 4 vCPUs (Intel Xeon).", "r²SCAN single point with electric field gradients on a coarser k-mesh as a check (8 atoms, 1,152 k-points): 40 s on 4 vCPUs (Intel Xeon).", "r²SCAN single point (8 atoms, 588 k-points): 27 s on 4 vCPUs (Intel Xeon).", "Together these used 10 vCPU-minutes."]}}